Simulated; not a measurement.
{"title": "First ligand exchange, on amorphous Al₂O₃ with 7.2 OH per nm²: InMe₃ binds at O–H and loses Me as CH₄", "sort": "first ligand exchange", "process": "Steps of this sort occur in a precursor's half-cycle of atomic layer deposition. These molecules and this surface are one of many combinations that were calculated for comparison, and need not be a working process.", "equation": "O–H* + InMe₃ → O–InMe₂* + CH₄", "notation": "A star marks what is bound to the surface. Me is methyl.", "surface": "amorphous Al₂O₃ with 7.2 OH per nm²", "molecules": ["InMe₃, trimethylindium (TMIn)", "CH₄, methane"], "series": [{"series": "on several surfaces: InMe₃ binds at X–H and loses Me as CH₄", "what_changes": "the surface", "here": "amorphous Al₂O₃ with 7.2 OH per nm²"}, {"series": "on amorphous Al₂O₃ with 7.2 OH per nm²: MMe₃ binds at O–H and loses Me as CH₄", "what_changes": "the central atom M", "here": "In"}], "method": {"slab": "The slab was cut from a glass that the learned potential PET-MAD-S 1.6 quenched from the melt, and that r²SCAN+rVV10 relaxed to zero stress. Its lower part is held, and carries three split water molecules. That potential placed the water, and annealed the slab, and r²SCAN+rVV10 then chose among several forms. This is one patch of 1.1 nm² of one glass, whose sites differ from each other and from other patches'. For this record DFT relaxed all but the 52 held atoms of the slab's 111 (Al₃₆H₁₄O₆₁), in a periodic cell of 10.36 by 10.70 Å at 90° (1.11 nm²) that is 27.5 Å high.", "dft": "Plane-wave PAW DFT in our DFT code, with a cutoff of 540 eV (around which the plane waves fade out), the Γ point alone, Gaussian smearing of 0.01 eV and a dipole correction. Each gas is one molecule in a box, at the same cutoff. Structures were converged on r²SCAN+rVV10's own forces, to 0.03 eV/Å unless a doubt says otherwise, by our optimiser, in which a learned potential only chooses the next point. Each energy is then a single point with a search for lower electronic states, magnetic ones included. The values in HSE06-D3(BJ), rev-vdW-DF2, RPBE and ωB97M-V are such single points on r²SCAN+rVV10's structures, and not those methods' own minima or saddles. RPBE has no dispersion term, so can put a state that dispersion binds, as it does a large adsorbed molecule, far too high.", "search": "Paths were searched with the potential PET-MAD (PET-MAD-S 1.6, learned from r²SCAN without spin), with D3(BJ) added. From 32 choices of reacting atoms it relaxed 206 poses with the bonds half made, tried to climb from 32 of them to saddles, and drove the bonds from 20 other starts, and found 49 paths, repeats included. The choices were of these sorts: at an OH bonded to one Al, with that group's own hydrogen; at an OH bonded to two Al, with that group's own hydrogen; at an OH bonded to two Al, with the proton of a neighbour, an OH bonded to one Al; at an OH bonded to two Al, with the proton of a neighbour, an OH bonded to two Al; at an OH bonded to one Al, with the proton of a neighbour, an OH bonded to two Al; at an OH bonded to two Al, with that group's own hydrogen, from a start that also touches an O atom bonded to three Al; at an OH bonded to two Al, with that group's own hydrogen, from a start that also touches an OH bonded to one Al; at an OH bonded to one Al, with that group's own hydrogen, from a start that also touches an OH bonded to two Al. A second learned potential made 192 further searches for saddles and relaxed 200 poses of the adsorbed gas. The path that is given began as the second potential's proposal. 10 of the lowest paths were then tried in DFT. The record gives one that runs downhill from the gas if there is one, and otherwise the lowest, preferring those without side reactions. Each saddle has a negative curvature in DFT, and was followed down on both sides. A lower path, or another reaction altogether, may exist. Any barrier between the gas and the path's start wasn't searched for in DFT.", "zero_point_terms": "They are harmonic, from the vibrations of 19 atoms at and around the reacting bonds, with all the others held. Each is for r²SCAN+rVV10's own states, and needn't suit a method whose value is between others.", "warnings": "The optimiser's points go through the program's interface for dynamics, which can warn of a trajectory's energy whenever the search jumps to an unrelated structure. A real change of electronic state at a given structure shows against its single point, and is then listed as a doubt."}, "known_errors": ["This sort of step missed our check against measurements. Against 4 measured apparent activation energies, of silanes with silica's OH and of water with Al–CH₃, with zero-point terms added, r²SCAN+rVV10 was off by 0.27 eV on average (31% of their mean size), and too low in 2. On the same structures the error was 0.26 eV (30%) in HSE06-D3(BJ), 0.28 eV (33%) in rev-vdW-DF2, 0.48 eV (56%) in RPBE. Of 5 differences over 0.3 eV between those cases, r²SCAN+rVV10 had the right sign in 3, and was off by 0.45 eV (55%) on average. One reference was measured in supercritical CO₂, and one is our slope through two measured rates. No barrier of a metal precursor, or on a nitride, was checked. As a rough test of energies, one molecule's ligand exchanges in r²SCAN+rVV10 released this share of a whole cycle's measured heat, which includes the film's condensation: 72% for Al₂O₃.", "In 97 random steps of this kind, searched with one potential, a second search with twice the tries found a path more than 0.1 eV lower, or one with no barrier, in 16, where barriers averaged 0.9 eV. Three slower ones hadn't ended, and neither search can find a mechanism that wasn't among its routes.", "On our structures, mostly of non-metals, VASP's single points repeated 133 of r²SCAN+rVV10's barriers to 0.008 eV on average (1% of their mean size), and 159 reaction energies to 0.012 eV (1%). A finer k-mesh moved such values by under 0.01 eV on average (under 1%), and by 0.17 eV at most.", "Energies are electronic ones, extrapolated to no smearing, with no zero-point, thermal or entropy terms and no spin–orbit coupling. They hold for this slab and coverage, and the slab's size wasn't varied for this case."], "reacting_bonds": {"site_and_mechanism": "at an OH bonded to two Al, with that group's own hydrogen, from a start that also touches an OH bonded to one Al", "bonds_to_form": ["H111–C113", "In112–O85"], "bonds_to_break": ["O85–H111", "In112–C113"], "pairs_that_the_search_drew_together": ["In112–O109"]}, "outcome": "One saddle was found on the path.", "values": [{"quantity": "barrier", "definition": "The energy of the saddle less that of the path's start.", "eV": null}, {"quantity": "saddle's energy from the gas", "definition": "The energy of the saddle less that of the reactants apart. It's negative where the saddle lies below the gas's level.", "eV": null}, {"quantity": "reverse barrier", "definition": "The energy of the saddle less that of the path's end.", "eV": {"r²SCAN+rVV10": 1.79, "HSE06-D3(BJ)": 1.88, "rev-vdW-DF2": 1.74, "RPBE": 1.6, "ωB97M-V": 1.96}, "agreement": "The slab's 4 methods with dispersion span 0.22 eV, or 12% of r²SCAN+rVV10's value.", "zero_point_term_to_add_eV": {"r²SCAN+rVV10": -0.11}}, {"quantity": "adsorption energy", "definition": "The energy of the path's start less that of the reactants apart. It's negative where the gas binds, before it reacts. Only places near the reacting sites were searched.", "eV": {"r²SCAN+rVV10": -1.3, "HSE06-D3(BJ)": -1.29, "rev-vdW-DF2": -1.05, "RPBE": -0.15, "ωB97M-V": -1.27}, "agreement": "The slab's 4 methods with dispersion agree on the sign, and span 0.25 eV, or 19% of r²SCAN+rVV10's value. RPBE, without dispersion, has the same sign as r²SCAN+rVV10.", "zero_point_term_to_add_eV": {"r²SCAN+rVV10": 0.07}}, {"quantity": "reaction energy", "definition": "The energy of the products apart less that of the reactants apart. It's negative where the step releases energy. The surface after was relaxed from this path's end, and may not be in its lowest form.", "eV": {"r²SCAN+rVV10": -2.38, "HSE06-D3(BJ)": -2.32, "rev-vdW-DF2": -2.13, "RPBE": -1.25, "ωB97M-V": -2.32}, "agreement": "The slab's 4 methods with dispersion agree on the sign, and span 0.25 eV, or 11% of r²SCAN+rVV10's value. RPBE, without dispersion, has the same sign as r²SCAN+rVV10.", "zero_point_term_to_add_eV": {"r²SCAN+rVV10": 0.06}}, {"quantity": "reaction energy before anything leaves", "definition": "The energy of the path's end less that of the reactants apart.", "eV": {"r²SCAN+rVV10": -2.58, "HSE06-D3(BJ)": -2.56, "rev-vdW-DF2": -2.32, "RPBE": -1.17, "ωB97M-V": -2.53}, "agreement": "The slab's 4 methods with dispersion agree on the sign, and span 0.26 eV, or 10% of r²SCAN+rVV10's value. RPBE, without dispersion, has the same sign as r²SCAN+rVV10.", "zero_point_term_to_add_eV": {"r²SCAN+rVV10": 0.08}}, {"quantity": "desorption energy of what leaves", "definition": "The energy of the products apart less that of the path's end. It includes the surface's relaxation afterwards, and no barrier to it was searched for.", "eV": {"r²SCAN+rVV10": 0.2, "HSE06-D3(BJ)": 0.23, "rev-vdW-DF2": 0.19, "RPBE": -0.08, "ωB97M-V": 0.21}, "agreement": "The slab's 4 methods with dispersion agree on the sign, and span 0.04 eV, or 20% of r²SCAN+rVV10's value. RPBE, without dispersion, has the opposite sign to r²SCAN+rVV10.", "zero_point_term_to_add_eV": {"r²SCAN+rVV10": -0.02}}], "rate_constants": {"about": "log₁₀ of rates in s⁻¹ over one saddle at one site, by harmonic transition-state theory. Each takes its method's energies, and r²SCAN+rVV10's quantum vibrations of the atoms that the zero-point terms cover, with those under 50 cm⁻¹ raised to that. The spread is that of the methods with dispersion. It isn't the whole error, since tunnelling, other paths, anharmonic motion and the other atoms' entropy are left out. None is given where a barrier is too low for the theory, or from a molecule that the method binds by under 3kT. They haven't been checked against measurements, and aren't rates of growth or etching.", "tables": [{"of": "Backwards from the path's end over the saddle. The molecule can desorb instead, so this doesn't rank gases by how readily they react.", "rates": [{"celsius": 100, "log10_per_second": {"r²SCAN+rVV10": -10.7, "HSE06-D3(BJ)": -11.8, "rev-vdW-DF2": -9.9, "RPBE": null, "ωB97M-V": -12.9}, "spread_in_decades": 3.0}, {"celsius": 200, "log10_per_second": {"r²SCAN+rVV10": -5.9, "HSE06-D3(BJ)": -6.8, "rev-vdW-DF2": -5.3, "RPBE": null, "ωB97M-V": -7.7}, "spread_in_decades": 2.4}, {"celsius": 300, "log10_per_second": {"r²SCAN+rVV10": -2.9, "HSE06-D3(BJ)": -3.6, "rev-vdW-DF2": -2.4, "RPBE": null, "ωB97M-V": -4.3}, "spread_in_decades": 1.9}, {"celsius": 400, "log10_per_second": {"r²SCAN+rVV10": null, "HSE06-D3(BJ)": -1.3, "rev-vdW-DF2": null, "RPBE": null, "ωB97M-V": -1.9}}]}]}, "notes": ["A separate search over sites and conformers found no product of this equation alone that lies more than 0.05 eV below this path's."], "states": {"about": "All of these are r²SCAN+rVV10's, unless a key names another method. An atom's number is its place in the cell, and a bonded neighbour is any atom within about 1.3 times the sum of the covalent radii, which at a saddle can be a mere contact. Energies count from the surface before the step, with any arriving gas far away. An imaginary wavenumber is from DFT's curvature along a direction that the optimiser's model gave, so its size is a lower limit. Stiff vibrations are the harmonic ones above 1300 cm⁻¹, of the atoms around the reacting bonds alone. A slab's gap and edges are those of the whole thin slab at its k-points, surface states and underside included, so they aren't the material's own. Where a molecule has no bound empty level, its LUMO is a state of its box. The dipole is the whole cell's, and is positive where its positive end is on top.", "in_order": [{"state": "the surface before the step", "is": "a minimum", "lengths_Å": {"O85–H111": 0.97}, "stiff_vibrations_per_cm": [3600, 3907], "bonded_neighbours_Å": {"O85": "H111 0.97, Al83 1.88, Al73 1.95", "O109": "H110 0.96, Al73 1.79", "H111": "O85 0.97"}, "bader_charges_e": {"O85": -1.5, "O109": -1.41, "H111": 0.62}, "gap_eV": {"r²SCAN+rVV10": 4.59, "HSE06-D3(BJ)": 5.68}, "band_edges_from_the_vacuum_eV": {"r²SCAN+rVV10": {"highest_filled": -6.72, "lowest_empty": -2.14}, "HSE06-D3(BJ)": {"highest_filled": -7.6, "lowest_empty": -1.92}}, "dipole_e_Å": -0.24}, {"state": "the arriving gas", "is": "a molecule of InC₃H₉", "lengths_Å": {"In112–C113": 2.17}, "bonded_neighbours_Å": {"In112": "C113 2.17, C117 2.17, C121 2.17", "C113": "H116 1.09, H115 1.09, H114 1.09, In112 2.17"}, "bader_charges_e": {"In112": 1.23, "C113": -0.38}, "homo_lumo_gap_eV": {"r²SCAN+rVV10": 4.75, "HSE06-D3(BJ)": 5.39}}, {"state": "the path's start", "is": "a minimum", "energy_eV": -1.3, "lengths_Å": {"H111–C113": 2.25, "In112–O85": 3.63, "O85–H111": 0.97, "In112–C113": 2.21, "In112–O109": 2.28}, "bonded_neighbours_Å": {"O85": "H111 0.97, Al73 1.93, Al83 1.93", "O109": "H110 0.96, Al73 1.83, In112 2.28", "H111": "O85 0.97", "In112": "C117 2.17, C121 2.18, C113 2.21, O109 2.28", "C113": "H114 1.09, H116 1.09, H115 1.09, In112 2.21"}, "bader_charges_e": {"O85": -1.49, "O109": -1.39, "H111": 0.6, "In112": 1.33, "C113": -0.42, "sum over the atoms from the gas": -0.02}, "gap_eV": {"r²SCAN+rVV10": 3.45, "HSE06-D3(BJ)": 4.2}, "dipole_e_Å": -0.51}, {"state": "the saddle", "is": "a saddle", "energy_eV": -0.79, "lengths_Å": {"H111–C113": 1.44, "In112–O85": 3.37, "O85–H111": 1.25, "In112–C113": 2.38, "In112–O109": 2.16}, "angles_deg": {"O85–H111–C113": 157, "In112–C113–H111": 74, "H111–O85–In112": 33, "C113–In112–O85": 51}, "imaginary_wavenumber_per_cm": 1146, "bonded_neighbours_Å": {"O85": "H111 1.25, Al83 1.80, Al73 1.84", "O109": "H110 0.96, Al73 1.88, In112 2.16", "H111": "O85 1.25", "In112": "C121 2.15, C117 2.15, C113 2.38, O109 2.16", "C113": "H114 1.09, H115 1.09, H116 1.10, In112 2.38"}, "bader_charges_e": {"O85": -1.57, "O109": -1.37, "H111": 0.46, "In112": 1.4, "C113": -0.47}, "gap_eV": {"r²SCAN+rVV10": 4.53, "HSE06-D3(BJ)": 5.32}, "dipole_e_Å": 0.03, "other_bonds_since_the_reactants": "O74–Al83 parted"}, {"state": "the path's end", "is": "a minimum", "energy_eV": -2.58, "lengths_Å": {"H111–C113": 1.09, "In112–O85": 2.23, "O85–H111": 4.35, "In112–C113": 4.08, "In112–O109": 2.18}, "bonded_neighbours_Å": {"O85": "Al83 1.77, Al73 1.84, In112 2.23", "O109": "H110 0.96, Al73 1.90, In112 2.18", "H111": "C113 1.09", "In112": "C121 2.14, C117 2.14, O109 2.18, O85 2.23", "C113": "H111 1.09, H114 1.09, H115 1.09, H116 1.09"}, "bader_charges_e": {"O85": -1.63, "O109": -1.37, "H111": 0.01, "In112": 1.43, "C113": 0.01}, "gap_eV": {"r²SCAN+rVV10": 4.51, "HSE06-D3(BJ)": 5.34}, "dipole_e_Å": 0.04, "other_bonds_since_the_reactants": "O74–Al83 parted"}, {"state": "the surface after the step", "is": "a minimum", "lengths_Å": {"In112–O85": 2.23, "In112–O109": 2.18}, "bonded_neighbours_Å": {"O85": "Al83 1.78, Al73 1.84, In112 2.23", "O109": "H110 0.96, Al73 1.90, In112 2.18", "In112": "C121 2.14, C117 2.15, O109 2.18, O85 2.23"}, "bader_charges_e": {"O85": -1.63, "O109": -1.37, "In112": 1.43}, "gap_eV": {"r²SCAN+rVV10": 4.5, "HSE06-D3(BJ)": 5.38}, "band_edges_from_the_vacuum_eV": {"r²SCAN+rVV10": {"highest_filled": -6.26, "lowest_empty": -1.76}, "HSE06-D3(BJ)": {"highest_filled": -6.91, "lowest_empty": -1.52}}, "dipole_e_Å": 0.07, "other_bonds_since_the_reactants": "O74–Al83 parted"}, {"state": "the leaving gas", "is": "a molecule of CH₄", "lengths_Å": {"H111–C113": 1.09}, "bonded_neighbours_Å": {"H111": "C113 1.09", "C113": "H114 1.09, H116 1.09, H111 1.09, H115 1.09"}, "bader_charges_e": {"H111": 0.0, "C113": 0.02}, "homo_lumo_gap_eV": {"r²SCAN+rVV10": 9.74, "HSE06-D3(BJ)": 10.18}}]}, "structures": {"about": "Positions in Å of the reacting groups and the atoms that hold them, with the vacuum along +z. The slab is periodic in its plane, so two bonded atoms may be printed a cell apart. The minima and saddles are r²SCAN+rVV10's.", "the path's start": "Al73 2.88 8.33 14.93; Al83 5.26 10.93 14.03; O85 3.82 10.01 14.93; O109 3.20 8.36 16.73; H110 3.32 7.49 17.10; H111 3.85 10.27 15.86; In112 3.02 9.83 18.47; C113 4.53 11.28 17.75; H114 4.21 12.02 17.01; H115 5.39 10.72 17.37; H116 4.86 11.83 18.64; C117 3.73 8.52 20.05; H118 4.72 8.14 19.81; H119 3.05 7.68 20.20; H120 3.81 9.06 21.00; C121 0.89 10.09 18.10; H122 0.43 9.11 18.31; H123 0.41 10.84 18.73; H124 0.71 10.39 17.07", "the saddle": "Al73 2.83 8.32 14.97; Al83 4.99 10.80 14.27; O85 3.67 9.95 15.14; O109 3.01 8.11 16.83; H110 3.41 7.26 17.06; H111 3.78 10.39 16.31; In112 2.88 9.59 18.40; C113 4.33 11.17 17.38; H114 4.30 12.03 16.71; H115 5.35 10.79 17.46; H116 4.10 11.63 18.36; C117 4.18 8.83 19.93; H118 5.15 8.61 19.49; H119 3.77 7.92 20.38; H120 4.31 9.57 20.73; C121 0.82 10.15 18.12; H122 0.20 9.40 18.60; H123 0.58 11.13 18.52; H124 0.63 10.19 17.04", "the path's end": "Al73 2.84 8.32 14.93; Al83 4.98 10.81 14.28; O85 3.62 9.98 15.07; O109 3.03 8.22 16.82; H110 3.61 7.52 17.13; H111 4.54 13.81 16.90; In112 3.31 10.34 17.25; C113 4.08 14.31 17.75; H114 3.75 15.30 17.42; H115 4.79 14.41 18.57; H116 3.20 13.75 18.08; C117 5.19 10.69 18.21; H118 6.01 10.21 17.68; H119 5.15 10.26 19.21; H120 5.37 11.76 18.32; C121 1.21 10.67 17.46; H122 0.88 9.99 18.26; H123 0.90 11.68 17.69; H124 0.74 10.36 16.52"}, "run_times": ["search for the step's paths with the learned potential PET-MAD and D3(BJ) (124 atoms): 8,643 s on 16 vCPUs (AMD EPYC).", "first guesses at the step's saddles with the learned potential PET-MAD and D3(BJ) (124 atoms): 703 s on 16 vCPUs (AMD EPYC).", "searches for saddles and their ends with a learned potential, and not DFT, 3 runs (124 atoms): 33 to 189 s each on one shared H100.", "turning groups about their bonds, with no energies: 3 s on 4 vCPUs (AMD EPYC).", "relaxations with a learned potential, and not DFT, 2 runs (119 to 124 atoms): 39 to 53 s each on one shared H100.", "checks of the proposed structures with the learned potential PET-MAD and D3(BJ), 2 runs (124 atoms): 55 to 371 s each on 8 vCPUs (AMD EPYC).", "r²SCAN+rVV10 relaxation in our DFT code, with the learned potential PET-MAD choosing the steps, 10 runs (111 to 124 atoms): 40 to 119 s each on 16 vCPUs (AMD EPYC, Intel Xeon).", "r²SCAN+rVV10 single point in our DFT code, with a search for lower electronic states, 13 runs (111 to 124 atoms): 45 to 150 s each on 16 vCPUs (AMD EPYC, Intel Xeon).", "r²SCAN+rVV10 relaxation of a molecule in our DFT code, with the learned potential PET-MAD choosing the steps, 3 runs (5 to 13 atoms): 15 to 22 s each on 8 vCPUs (AMD EPYC).", "r²SCAN+rVV10 single point of a molecule in our DFT code, with a search for lower electronic states, 3 runs (5 to 13 atoms): 17 to 23 s each on 8 vCPUs (AMD EPYC).", "r²SCAN+rVV10 search for saddles and their ends in our DFT code, with the learned potential PET-MAD choosing the steps (124 atoms): 1,542 s on 16 vCPUs (AMD EPYC).", "search for the lowest product with the learned potential PET-MAD and D3(BJ) (124 atoms): 765 s on 16 vCPUs (AMD EPYC).", "rev-vdW-DF2 single point of a molecule in our DFT code, with a search for lower electronic states, 2 runs (5 to 13 atoms): 15 to 50 s each on 8 vCPUs (AMD EPYC, Intel Xeon).", "RPBE single point of a molecule in our DFT code, with a search for lower electronic states, 2 runs (5 to 13 atoms): 6 to 12 s each on 8 vCPUs (AMD EPYC, AMD EPYC 9755).", "HSE06-D3(BJ) single point of a molecule in our DFT code, with a search for lower electronic states, 2 runs (5 to 13 atoms): 13 to 27 s each on 8 vCPUs (AMD EPYC, AMD EPYC 9755).", "ωB97M-V single point of a molecule in our DFT code, with a search for lower electronic states, 2 runs (5 to 13 atoms): 67 to 71 s each on 8 vCPUs (AMD EPYC, AMD EPYC 9755).", "rev-vdW-DF2 single point in our DFT code, with a search for lower electronic states (111 atoms): 44 s on 16 vCPUs (AMD EPYC).", "RPBE single point in our DFT code, with a search for lower electronic states (111 atoms): 27 s on 16 vCPUs (AMD EPYC).", "HSE06-D3(BJ) single point in our DFT code, with a search for lower electronic states (111 atoms): 17 s on one H200.", "ωB97M-V single point in our DFT code, with a search for lower electronic states (111 atoms): 23 s on one H200.", "rev-vdW-DF2 single points on 4 structures in our DFT code, with a search for lower electronic states (124 atoms): 305 s on 16 vCPUs (Intel Xeon).", "RPBE single points on 4 structures in our DFT code, with a search for lower electronic states (124 atoms): 119 s on 16 vCPUs (AMD EPYC).", "HSE06-D3(BJ) single points on 4 structures in our DFT code, with a search for lower electronic states (124 atoms): 54 s on one H100.", "ωB97M-V single points on 4 structures in our DFT code, with a search for lower electronic states (124 atoms): 89 s on one H100.", "r²SCAN+rVV10 force constants by finite differences in our DFT code, 5 runs (111 to 124 atoms): 460 to 4,669 s each on 16 vCPUs (AMD EPYC, Intel Xeon).", "r²SCAN+rVV10 force constants by finite differences in our DFT code, 2 runs (5 to 13 atoms): 82 to 747 s each on 8 vCPUs (AMD EPYC, Intel Xeon)."]}